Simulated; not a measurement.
{"formula": "Ca2BiTaO6", "space_group": "Cmc2_1", "property": "effective masses", "method": {"name": "r²SCAN without spin–orbit coupling or phonons, as the bare bands' conductivity masses, averaged over each edge's carriers at 300 K", "program": "The DFT code and BoltzTraP2 26.3.1"}, "notes": ["A carrier's mass is the harmonic mean over directions.", "The distance to the next band is the least at one k-point, among the states within 0.1 eV of the edge.", "Spin–orbit coupling on its heavy atoms can change the masses markedly.", "Coordinates of k are in the reciprocal axes of the conventional cell.", "The remaining notes are on the crystal's structure and ground state.", "With spin–orbit coupling a gap in r²SCAN is usually too narrow, so it needn't be nearer the real one than the gap without."], "caution": "Some of these results are doubtful; see the notes after them.", "values": {"electron_mass_mₑ": 0.91, "electron_masses_by_direction_mₑ": {"along c": 0.5, "along a": 0.85, "along b": 9.3}, "electron_density_of_states_mass_mₑ": 2.6, "effective_density_of_conduction_states_at_300_K_per_cm3": 1.1e+20, "conduction_bottom_at": "zone-boundary point k = (0.5, 0.5, 0)", "distance_to_the_next_conduction_band_eV": 0.56, "hole_mass_mₑ": 4.8, "hole_masses_by_direction_mₑ": {"along c": 2.3, "along b": 7.8, "along a": 18}, "hole_density_of_states_mass_mₑ": 6.6, "effective_density_of_valence_states_at_300_K_per_cm3": 4.2e+20, "valence_top_at": "zone-boundary point k = (0, 1, 0)", "distance_to_the_next_valence_band_eV": 0.49}, "structure": {"cell": {"a": 9.001, "b": 12.147, "c": 5.649}, "sites": [["Ca", "8b", 0.197, 0.1042, 0], ["Bi", "4a", 0, 0.4129, 0.0173], ["Ta", "4a", 0, 0.1863, 0.4616], ["O", "4a", 0, 0.0502, 0.3127], ["O", "4a", 0, 0.1843, 0.7918], ["O", "8b", 0.1518, 0.4943, 0.7554], ["O", "8b", 0.1644, 0.2534, 0.3316]], "relaxed_in": "r²SCAN", "starting_structure": "a calculated one from the Open Quantum Materials Database"}, "ground_state": {"method": "r²SCAN", "program": "dft", "energy_above_hull_meV_per_atom": 69, "magnetic_order": "none"}, "notes_on_the_results": {"notes": ["The remaining notes are on the crystal's structure and ground state.", "Without spin–orbit coupling, a wide gap in r²SCAN of an oxide of Bi is typically within about 10% of the measured edge of absorption."], "on_the_method": {"known_error": "We have no test on bands as narrow as its holes', whose masses depend strongly on the functional, and whose real carriers often hop as small polarons."}}, "run_times": {"this_property": ["r²SCAN single point with band energies, 5 runs (20 atoms, 36 k-points): from 15 s (bands at 42 k-points) to 54 s (bands at 320 k-points) on 16 vCPUs (AMD EPYC), summing to 3.1 min.", "r²SCAN single point with band energies (20 atoms, 36 k-points, bands at 1 k-point): 20 s on 4 vCPUs (AMD EPYC).", "BoltzTraP2, band interpolation and Boltzmann transport (20 atoms, 3 bands, 471 irreducible k-points): 3 s on 4 vCPUs (Intel Xeon).", "Together these used 51 vCPU-minutes."]}}